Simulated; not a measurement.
{"formula": "VCr3", "space_group": "P4/mmm", "property": "magnetic ground state among collinear orders", "method": {"name": "r²SCAN", "program": "dft", "known_error": "On metals of V to Ni other than oxides and halides in our tests, it told rightly whether a magnet has a net moment or is an antiferromagnet in 82 of 96, made strong magnets' net moments 14% too large on average, and gave moments to 13 of 22 that have no magnetic order. Its competing phases and elements may have used any of our builds. Put on one zero, their energies agreed within 0.13 meV per atom in nine of ten, but about one magnetic run in fifty ended in another state."}, "notes": ["The moments are spins alone, and a site's is that within a sphere whose radius is about 0.4 of its atom's shortest bond.", "A label such as Cr1 counts that element's sites, in the structure's order.", "Moments that are too large can reverse the polarisation's sign, as they do in iron.", "r²SCAN puts the magnetic metals Cr, Fe and Co too low in energy beside many of their compounds, so one that has been made can seem unstable, most of all where that element is among its competing phases.", "In our tests r²SCAN made most magnetic metals' net moments too large, a few by over half. A weak moment can be several times too large, and even a large one may not be real."], "caution": "Some of these results are doubtful; see the notes after them.", "structure": {"cell": {"a": 4.182, "c": 2.936}, "sites": [["V", "1a", 0, 0, 0], ["Cr", "1c", 0.5, 0.5, 0], ["Cr", "2e", 0, 0.5, 0.5]], "relaxed_in": "r²SCAN", "starting_structure": "a calculated one from the Alexandria database"}, "values": {"magnetic_order": "ferrimagnetic", "kind_of_order_is_decided_in_this_method": true, "net_moment_μB_per_formula_unit": 0.53, "magnetisation_T": 0.12, "site_moments_μB": {"V": -1.35, "Cr1": -2.33, "Cr2": 2.14}, "spin_polarisation_at_fermi_level_percent": -58, "list_of_orders": [{"order": "the ground state's order (spins opposed in all of the Cr2–V pairs at 2.56 Å)", "energy_meV_per_magnetic_atom": -182}, {"order": "no moments", "energy_meV_per_magnetic_atom": 0}]}, "ground_state": {"method": "r²SCAN", "program": "dft", "energy_above_hull_meV_per_atom": 27}, "notes_on_the_results": {"notes": ["By their coarse meshes of k-points, the list's energies can be several meV off.", "The polarisation is averaged over about 0.1 eV, and is negative since it favours the minority spin.", "Spins are opposed in all of the Cr1–Cr2 pairs at 2.56 Å and in all of the Cr2–V pairs at 2.56 Å.", "This is the lowest state found from 22 collinear starts. The list's distances and energies, per V or Cr atom, are from rougher runs with fewer k-points, on one structure close to the final one. With the two compared states relaxed and with the full k-points, this state lies 104 meV per V or Cr atom below the state without moments."]}}